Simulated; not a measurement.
{"formula": "C16H30N2O4", "space_group": "C2", "property": "effective masses", "method": {"name": "r²SCAN+rVV10 without spin–orbit coupling or phonons, as the bare bands' conductivity masses, averaged over each edge's carriers at 300 K", "program": "The DFT code and BoltzTraP2 26.3.1"}, "notes": ["A carrier's mass is the harmonic mean over directions.", "The distance to the next band is the least at one k-point, among the states within 0.1 eV of the edge.", "A density-of-states mass gives the effective density of states at 300 K, and can lie under the conductivity mass where a band isn't parabolic.", "Values are capped at 50 mₑ. A heavier mass is only rough, and the interpolation's noise can make it far too light.", "Coordinates of k are in the reciprocal axes of the conventional cell.", "The remaining notes are on the crystal's structure and ground state.", "In a crystal of molecules, the gap in r²SCAN+rVV10 was typically 35 to 45% narrower than by G₀W₀ in our tests."], "caution": "Some of these results are doubtful; see the notes after them.", "values": {"electron_mass_mₑ": 1.5, "electron_masses_by_direction_mₑ": {"at 26° from [10−1]": 0.95, "at 34° from [101]": 1.6, "along b": 3.2}, "electron_density_of_states_mass_mₑ": 1.7, "effective_density_of_conduction_states_at_300_K_per_cm3": 5.5e+19, "conduction_bottom_at": "Γ", "distance_to_the_next_conduction_band_eV": 0.34, "hole_mass_mₑ": 21, "hole_masses_by_direction_mₑ": {"along c": 9.6, "along b": 31, "normal to the bc plane": "over 50"}, "hole_density_of_states_mass_mₑ": 12, "effective_density_of_valence_states_at_300_K_per_cm3": 1e+21, "valence_top_at": "zone-boundary point k = (1, 0, 0)", "distance_to_the_next_valence_band_eV": 0.08}, "structure": {"cell": {"a": 18.731, "b": 9.021, "c": 5.153, "beta": 102.68}, "sites": [["C", "4c", 0.0289, 0, 0.4154], ["C", "4c", 0.0287, 0.2796, 0.4162], ["C", "4c", 0.0757, 0.1405, 0.4676], ["C", "4c", 0.1035, 0.8044, 0.2798], ["C", "4c", 0.1187, 0.5193, 0.9931], ["C", "4c", 0.1777, 0.5908, 0.2071], ["C", "4c", 0.2166, 0.4744, 0.4006], ["C", "4c", 0.2327, 0.6775, 0.0904], ["H", "4c", 0.0008, 0.9961, 0.2059], ["H", "4c", 0.001, 0.2839, 0.2055], ["H", "4c", 0.0624, 0.3792, 0.4572], ["H", "4c", 0.0756, 0.4736, 0.0811], ["H", "4c", 0.0874, 0.83, 0.658], ["H", "4c", 0.0946, 0.5974, 0.8375], ["H", "4c", 0.1063, 0.1385, 0.6752], ["H", "4c", 0.1158, 0.1378, 0.3419], ["H", "4c", 0.1431, 0.4284, 0.9022], ["H", "4c", 0.1772, 0.4151, 0.4895], ["H", "4c", 0.2055, 0.756, 0.941], ["H", "4c", 0.2297, 0.2368, 0.7523], ["H", "4c", 0.2354, 0.1001, 0.0017], ["H", "4c", 0.2443, 0.3947, 0.2977], ["H", "4c", 0.2427, 0.0257, 0.4406], ["O", "4c", 0.095, 0.8491, 0.0502], ["O", "4c", 0.1442, 0.6855, 0.38], ["N", "4c", 0.0736, 0.8673, 0.4678]], "relaxed_in": "r²SCAN+rVV10", "starting_structure": "a measured one from the Crystallography Open Database"}, "ground_state": {"method": "r²SCAN+rVV10", "program": "dft", "energy_above_hull_meV_per_atom": 88, "magnetic_order": "none"}, "notes_on_the_results": {"notes": ["Holes, whose edge lies at the zone-boundary point k = (1, 0, 0): 9.60 mₑ along c, 31.3 along b and 120 normal to the bc plane, with a harmonic mean of 20.7. Their density-of-states mass, with all bands and valleys, is 12.0 mₑ. At the edge's own wavevector, the next band lies 0.10 eV lower. Among the states within 0.1 eV of the edge, that vertical distance falls to about 0.08 eV."], "on_the_method": {"known_error": "We have no test on crystals of molecules or on bands as narrow as its holes', whose masses depend strongly on the functional, and whose real carriers often hop as small polarons."}}, "run_times": {"this_property": ["r²SCAN+rVV10 single point with band energies, 5 runs (52 atoms, 24 k-points): from 19 s (bands at 42 k-points) to 54 s (bands at 320 k-points) on 16 vCPUs (AMD EPYC), summing to 3.2 min.", "BoltzTraP2, band interpolation and Boltzmann transport (52 atoms, 4 bands, 370 irreducible k-points): 3 s on 4 vCPUs (Intel Xeon).", "Together these used 52 vCPU-minutes."]}}